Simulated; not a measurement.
{"formula": "AgMgBr4", "space_group": "P-1", "property": "refractive index and optical absorption", "method": {"name": "r²SCAN+rVV10 by independent particles, moved to HSE06's gap, without excitons, local fields, phonons or spin–orbit coupling", "program": "dft", "known_error": "We have no test on magnets, and in our tests on 54 other crystals with direct gaps over 1.2 eV, it missed the refractive index measured below the gap by 3% on average."}, "notes": ["The onsets share the error of HSE06's gap. We have no test on such magnets, and in our tests on 44 magnetic insulators of 3d metals HSE06 missed the measured gap by 0.7 eV on average.", "The remaining notes are on the crystal's structure and ground state.", "r²SCAN+rVV10 can choose the wrong magnetic order, or give one to a crystal that really has none."], "caution": "Some of these results are doubtful; see the notes after them.", "structure": {"cell": {"a": 3.926, "b": 6.649, "c": 7.158, "alpha": 63.77, "beta": 76.78, "gamma": 86.22}, "sites": [["Ag", "1a", 0, 0, 0], ["Mg", "1e", 0.5, 0.5, 0], ["Br", "2i", 0.0871, 0.7805, 0.7635], ["Br", "2i", 0.3503, 0.6955, 0.2539]], "relaxed_in": "r²SCAN+rVV10", "starting_structure": "a calculated one from the Alexandria database"}, "values": {"refractive_index_at_long_wavelengths": 2.73, "electronic_permittivity": 7.48, "refractive_index_at_589_nm": 2.34, "refractive_index_at_589_nm_by_polarisation": {"at 52° from a": 1.74, "at 38° from a": 2.18, "at 28° from c": 2.96}, "birefringence_at_long_wavelengths": 1.426, "birefringence_at_589_nm": 1.226, "abbe_number": null, "onset_of_direct_absorption_at_1_per_μm_eV": 1.19, "onset_above_band_gap_eV": 0.15, "onset_of_direct_absorption_at_10_per_μm_eV": 1.22, "direct_absorption_at_589_nm_per_μm": 10, "efficiency_of_an_ideal_solar_cell_0.5_μm_thick_by_direct_absorption_percent": 27.6}, "ground_state": {"method": "r²SCAN+rVV10", "program": "dft", "energy_above_hull_meV_per_atom": 21, "magnetic_order": "antiferromagnetic"}, "notes_on_the_results": {"notes": ["Every transition is moved up by 0.76 eV, which makes the least direct gap 1.19 eV, as in HSE06. The band gap in HSE06 is 1.04 eV, and without phonons nothing is absorbed between the two.", "The transition across r²SCAN+rVV10's least direct gap is forbidden or nearly so: its Kane energy 2|p|²/m is under 0.01 eV. No transition at that point up to 3.0 eV higher has a mean Kane energy of 1 eV. But absorption is strong just above that gap, so the transition across the least direct gap doesn't describe the edge.", "The polarisations' onsets lie close together: their spread, from where one reaches 1 per μm to where all do, is 0.02 eV.", "Up to 8 eV, the mean ε₂, smoothed by 0.1 eV, has peaks of 18 at 1.3 eV and 4.7 at 2.4 eV.", "Light of 589 nm lies above the direct gap, so the index there is the real part of a complex one, which we haven't tested and which can change fast with the wavelength. The mean index rises by 0.1616 from 656 to 486 nm, for an Abbe number of 8.4, which doesn't count, since the crystal absorbs at or near those wavelengths.", "Sunlight (AM1.5G) offers 46.2 mA/cm² above the band gap of 1.04 eV, of which a film 500 nm thick on a mirror, with no reflection at its front, absorbs 40.3 by direct transitions. With only the radiative loss of a perfect absorber with that gap, a film's efficiency would be 27.6%. That is as uncertain as the absorption near the edge.", "The shift exceeds the gap that it corrects, so the strength of the absorption near the edge is uncertain. Where that absorption is strong, the index is uncertain too, even at long wavelengths. In a magnet one shift for all transitions is crude, and those within an ion's own shell, which colour many such crystals, are missing. Local fields would lower the index and the absorption most for light polarised perpendicular to its layers. In our tests on four layered semiconductors, that index less the one within the layers was 0.2 to 0.6 too high, so a large birefringence may be half the real one, and a small one many times too small or of the wrong sign.", "The remaining notes are on the crystal's structure and ground state.", "The crystal's relaxation began in space group C2/m with 6 atoms in the primitive cell, and didn't keep that symmetry.", "Against the structure on which the magnetic orders were first compared, the lowest one's relaxation strains the crystal by up to 6.8% and shifts atoms by up to 0.13 Å.", "In r²SCAN+rVV10, a gap as narrow as this crystal's is often half the real one, or less."]}, "run_times": {"this_property": ["HSE06 single point with band energies (24 atoms, 12 k-points, bands at 10 k-points, spin-polarised): 94 s on 32 vCPUs (Intel Xeon).", "r²SCAN+rVV10 single point with independent-particle optics (24 atoms, 160 k-points, 231 bands, k·p interpolation between the k-points, spin-polarised): 6.8 min on 16 vCPUs (Intel Xeon).", "r²SCAN+rVV10 single point with independent-particle optics (24 atoms, 160 k-points, 1 k-point for the optics, 31 empty bands, spin-polarised): 2.4 min on 16 vCPUs (AMD EPYC).", "Together these used 3.3 vCPU-hours."]}}